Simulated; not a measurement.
{"formula": "YIrSi", "space_group": "Pnma", "property": "phonon spectrum", "method": {"name": "harmonic phonons by finite displacements in r²SCAN", "program": "Our DFT code for the forces and phonopy 4.13 for the interpolation, with our own scripts for the force constants and sums", "known_error": "In our tests on crystals that r²SCAN makes metals without moments, the entropy at 298 K was typically 2% from the measured one and at worst 13% too low (13 crystals), the highest optical frequency at Γ, without any longitudinal shift, typically 4% and at worst 14% (14), and the zone's boundary wasn't tested."}, "notes": ["The force constants are from frozen waves at 10 distinct wavevectors, on a superlattice that is at least 14 Å across.", "The electrons are smeared by 0.15 eV, which weakens any anomaly that comes from the Fermi surface.", "The sums over the modes are given whether or not the crystal survives to each temperature, and leave out anharmonicity, thermal expansion and the electrons' part.", "The k-points can move a metal's low modes far: in our tests a denser mesh raised one by half in one metal, and made a large imaginary one real in another.", "An instability that the Fermi surface causes between the calculated wavevectors could be missed, as could a weak one to a uniform strain.", "The Debye temperature is that of a Debye spectrum with the same mean frequency, and can lie far from the usual one, which rests on the sound waves.", "The dispersion's lines are in the reciprocal axes of the conventional cell, and run from Γ up to the wave that doubles the primitive cell. A point with * is interpolated, which is least sure for the lowest branches, and can make a real mode imaginary.", "Wavevectors q are in the reciprocal axes of the conventional cell.", "The values leave out spin–orbit coupling."], "values": {"has_imaginary_modes": false, "highest_frequency_cm-1": 378, "optical_frequencies_at_gamma_cm-1": [88, 94, 98, 100, 102, 105, 112, 112, 119, 128, 130, 144, 146, 147, 154, 158, 163, 166, 177, 194, 200, 256, 261, 291, 315, 319, 327, 328, 334, 334, 342, 353, 360], "frequencies_at_zone_boundary_cm-1": {"q = (0, 1/2, 0)": [58, 58, 94, 94, 97, 97, 110, 110, 113, 113, 122, 122, 132, 132, 136, 136, 148, 148, 159, 159, 164, 164, 189, 189, 267, 267, 278, 278, 324, 324, 343, 343, 356, 356, 378, 378], "q = (0, 0, 1/2)": [64, 64, 69, 69, 87, 87, 96, 96, 97, 97, 124, 124, 125, 125, 141, 141, 152, 152, 160, 160, 170, 170, 194, 194, 275, 275, 285, 285, 319, 319, 327, 327, 346, 346, 353, 353], "q = (1/2, 0, 0)": [64, 64, 65, 65, 92, 92, 100, 100, 105, 105, 111, 111, 130, 130, 149, 149, 150, 150, 162, 162, 172, 172, 185, 185, 257, 257, 305, 305, 319, 319, 332, 332, 343, 343, 347, 347], "q = (1/2, 0, 1/2)": [64, 64, 77, 77, 92, 92, 92, 92, 106, 106, 109, 109, 128, 128, 144, 144, 146, 146, 164, 164, 179, 179, 180, 180, 279, 279, 284, 284, 313, 313, 332, 332, 341, 341, 345, 345], "q = (0, 1/2, 1/2)": [84, 84, 91, 91, 91, 91, 105, 105, 114, 114, 118, 118, 133, 133, 136, 136, 146, 146, 156, 156, 179, 179, 185, 185, 262, 262, 274, 274, 323, 323, 342, 342, 361, 361, 376, 376], "q = (1/2, 1/2, 1/2)": [90, 90, 90, 90, 104, 104, 104, 104, 114, 114, 114, 114, 136, 136, 136, 136, 152, 152, 152, 152, 174, 174, 174, 174, 266, 266, 266, 266, 333, 333, 333, 333, 371, 371, 371, 371], "q = (1/2, 1/2, 0)": [96, 96, 96, 96, 100, 100, 100, 100, 115, 115, 115, 115, 134, 134, 134, 134, 152, 152, 152, 152, 178, 178, 178, 178, 268, 268, 268, 268, 335, 335, 335, 335, 369, 369, 369, 369]}, "dispersion_cm-1": {"(ζ, 0, 0)": {"ζ = 0": [0, 0, 0, 88, 94, 98, 100, 102, 105, 112, 112, 119, 128, 130, 144, 146, 147, 154, 158, 163, 166, 177, 194, 200, 256, 261, 291, 315, 319, 327, 328, 334, 334, 342, 353, 360], "ζ = 1/4*": [35, 36, 58, 82, 85, 99, 101, 102, 106, 106, 113, 119, 121, 138, 142, 146, 150, 153, 155, 161, 173, 174, 186, 198, 256, 260, 295, 314, 319, 322, 329, 334, 336, 342, 350, 357], "ζ = 1/2": [64, 64, 65, 65, 92, 92, 100, 100, 105, 105, 111, 111, 130, 130, 149, 149, 150, 150, 162, 162, 172, 172, 185, 185, 257, 257, 305, 305, 319, 319, 332, 332, 343, 343, 347, 347]}, "(0, ζ, 0)": {"ζ = 0": [0, 0, 0, 88, 94, 98, 100, 102, 105, 112, 112, 119, 128, 130, 144, 146, 147, 154, 158, 163, 166, 177, 194, 200, 256, 261, 291, 315, 319, 327, 328, 334, 334, 342, 353, 360], "ζ = 1/4*": [54, 62, 86, 87, 95, 101, 103, 106, 108, 108, 112, 121, 123, 127, 131, 147, 149, 152, 153, 157, 176, 177, 180, 184, 257, 260, 286, 296, 322, 327, 330, 345, 351, 361, 362, 364], "ζ = 1/2": [58, 58, 94, 94, 97, 97, 110, 110, 113, 113, 122, 122, 132, 132, 136, 136, 148, 148, 159, 159, 164, 164, 189, 189, 267, 267, 278, 278, 324, 324, 343, 343, 356, 356, 378, 378]}, "(0, 0, ζ)": {"ζ = 0": [0, 0, 0, 88, 94, 98, 100, 102, 105, 112, 112, 119, 128, 130, 144, 146, 147, 154, 158, 163, 166, 177, 194, 200, 256, 261, 291, 315, 319, 327, 328, 334, 334, 342, 353, 360], "ζ = 1/4*": [33, 37, 49, 88, 91, 91, 96, 98, 101, 108, 119, 121, 127, 127, 141, 145, 151, 153, 162, 162, 163, 175, 193, 198, 261, 268, 286, 306, 319, 324, 326, 329, 339, 347, 351, 358], "ζ = 1/2": [64, 64, 69, 69, 87, 87, 96, 96, 97, 97, 124, 124, 125, 125, 141, 141, 152, 152, 160, 160, 170, 170, 194, 194, 275, 275, 285, 285, 319, 319, 327, 327, 346, 346, 353, 353]}}, "density_of_states": {"bin_width_cm-1": 20, "percent_of_modes": [0, 0, 1, 4, 12, 15, 9, 12, 8, 5, 0, 0, 1, 7, 3, 3, 8, 8, 5]}, "mean_frequency_cm-1": 191, "mean_frequency_by_element_cm-1": {"Y": 160, "Ir": 109, "Si": 303}, "debye_temperature_of_the_mean_frequency_K": 366, "widest_gap_cm-1": 56, "branch_groups": [{"branches": 24, "range_cm-1": [0, 200], "kinetic_energy_percent": {"Ir": 49, "Y": 46}}, {"branches": 12, "range_cm-1": [256, 378], "kinetic_energy_percent": {"Si": 91}}], "zero_point_energy_meV_per_atom": 35.4, "vibrational_free_energy_meV_per_atom": {"50 K": 35, "100 K": 32, "200 K": 14, "298 K": -14, "600 K": -141, "1000 K": -369}, "vibrational_entropy_J_per_K_mol_atoms": {"50 K": 3.0, "100 K": 10.3, "200 K": 22.8, "298 K": 31.5, "600 K": 48.2, "1000 K": 60.8}, "isochoric_heat_capacity_J_per_K_mol_atoms": {"50 K": 6.7, "100 K": 14.5, "200 K": 20.9, "298 K": 22.9, "600 K": 24.4, "1000 K": 24.7}, "isochoric_specific_heat_at_298_K_J_per_g_K": 0.222, "mean_on_site_force_constant_N_per_m": {"Y": 149, "Ir": 149, "Si": 160}, "rms_displacement_along_one_axis_at_298_K_Å": {"Y": 0.07, "Ir": 0.066, "Si": 0.073}, "rms_displacement_along_one_axis_at_0_K_Å": {"Y": 0.037, "Ir": 0.03, "Si": 0.047}, "rms_displacement_by_axis_at_298_K_Å": {"Y": {"a": 0.07, "b": 0.072, "c": 0.069}, "Ir": {"a": 0.065, "b": 0.064, "c": 0.069}, "Si": {"a": 0.067, "b": 0.065, "c": 0.084}}}, "structure": {"cell": {"a": 6.852, "b": 4.222, "c": 7.428}, "sites": [["Y", "4c", 0.0014, 0.25, 0.1877], ["Ir", "4c", 0.1559, 0.25, 0.5665], ["Si", "4c", 0.3002, 0.25, 0.8912]], "relaxed_in": "r²SCAN", "starting_structure": "a calculated one from the Materials Project"}, "ground_state": {"method": "r²SCAN", "program": "our DFT code", "energy_above_hull_meV_per_atom": 0, "magnetic_order": "none"}, "notes_on_the_results": {"notes": ["The zone's boundary is listed only where a wave doubles the cell. The softest mode there has 47% of its kinetic energy on Ir, 39% on Y and 14% on Si.", "The remaining notes are on the crystal's structure and ground state.", "An estimate puts this formula's other structure higher. It rests on a stored DFT result in ABINIT's r²SCAN, shifted by a fit to the scale of our DFT code's r²SCAN. Only the shift depends on a structure that a learned potential relaxed."]}, "run_times": {"this_property": ["Our DFT code, r²SCAN single point, 69 runs: from 12 s (12 atoms, 512 k-points) to 3.1 min (48 atoms, 128 k-points) on 16 vCPUs, summing to 93 min.", "phonopy, phonon spectrum and thermal properties from given force constants (12 atoms): 2 s on 4 vCPUs (AMD EPYC).", "phonopy, phonon density of states from given force constants (12 atoms): 2 s on 4 vCPUs (Intel Xeon).", "phonopy, phonon dispersion from given force constants (12 atoms): 1 s on 4 vCPUs (AMD EPYC).", "Together these used 25 vCPU-hours."]}}